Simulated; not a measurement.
{"formula": "NaFe(SO4)F·2H2O", "space_group": "P2_1/m", "property": "effective masses", "method": {"name": "r²SCAN+U without spin–orbit coupling or phonons, as the bare bands' conductivity masses, averaged over each edge's carriers at 300 K", "program": "The DFT code and BoltzTraP2 26.3.1"}, "notes": ["A carrier's mass is the harmonic mean over directions.", "The distance to the next band is the least at one k-point, among the states within 0.1 eV of the edge.", "The moments are held in their order, which a real crystal may have lost at 300 K. Another order, even of nearly the same energy, can halve or double a heavy mass.", "Values are capped at 50 mₑ. A heavier mass is only rough, and the interpolation's noise can make it far too light.", "These masses can depend strongly on the U, and with the same U two codes differed by a quarter in one of our tests. Real carriers in such a crystal may hop as small polarons, which are left out.", "Coordinates of k are in the reciprocal axes of the conventional cell.", "The remaining notes are on the crystal's structure and ground state.", "In our tests on oxides, the gap in r²SCAN with a U missed measured ones by 0.5 eV on average, and was about as often too wide as too narrow.", "r²SCAN+U can choose the wrong magnetic order, or give one to a crystal that really has none."], "caution": "Some of these results are doubtful; see the notes after them.", "values": {"electron_mass_mₑ": "over 50", "electron_masses_by_direction_mₑ": {"at 5° from c": "over 50", "along b": "over 50", "at 5° from the normal to the bc plane": "over 50"}, "electron_density_of_states_mass_mₑ": 32, "effective_density_of_conduction_states_at_300_K_per_cm3": 4.6e+21, "conduction_bottom_at": "Γ", "distance_to_the_next_conduction_band_of_its_spin_eV": 0.06, "hole_mass_mₑ": "over 50", "hole_masses_by_direction_mₑ": {"along b": "over 50", "at 5° from c": "over 50", "at 5° from the normal to the bc plane": "over 50"}, "hole_density_of_states_mass_mₑ": 34, "effective_density_of_valence_states_at_300_K_per_cm3": 5e+21, "valence_top_at": "zone-boundary point k = (0.5, 0, 0)", "distance_to_the_next_valence_band_of_its_spin_eV": 1.43}, "structure": {"cell": {"a": 5.739, "b": 7.355, "c": 7.246, "beta": 113.65}, "sites": [["Na", "2e", 0.3718, 0.25, 0.7986], ["Fe", "2a", 0, 0, 0], ["H", "4f", 0.3037, 0.5913, 0.3807], ["H", "4f", 0.4311, 0.0685, 0.3113], ["S", "2e", 0.8442, 0.25, 0.3039], ["O", "2e", 0.1061, 0.25, 0.4527], ["O", "2e", 0.6621, 0.25, 0.4071], ["O", "4f", 0.2143, 0.5859, 0.8274], ["O", "4f", 0.3399, 0.5469, 0.2681], ["F", "2e", 0.1197, 0.25, 0.9704]], "relaxed_in": "r²SCAN+U (U = 2.5 eV on Fe)", "starting_structure": "a calculated one from the Materials Project"}, "ground_state": {"method": "r²SCAN+U", "program": "dft", "energy_above_hull_meV_per_atom": 0, "magnetic_order": "antiferromagnetic"}, "notes_on_the_results": {"notes": ["Electrons, whose edge lies at Γ: 370 mₑ at 5° from c, 390 along b and 690 at 5° from the normal to the bc plane, with a harmonic mean of 450. Their density-of-states mass, with all bands and valleys, is 32.3 mₑ. At the edge's own wavevector, the next band of its spin lies 0.08 eV higher. Among the states within 0.1 eV of the edge, that vertical distance falls to about 0.06 eV.", "The valence band comes within 0.02 eV of its top at Γ too.", "Holes, whose edge lies at the zone-boundary point k = (0.5, 0, 0): 230 mₑ along b, 1300 at 5° from c and 4800 at 5° from the normal to the bc plane, with a harmonic mean of 560. Their band comes within 0.02 eV of that edge at Γ, where the gap counts as direct. Their density-of-states mass, with all bands and valleys, is 34.1 mₑ. At the edge's own wavevector, the next band of its spin lies 1.44 eV lower. Among the states within 0.1 eV of the edge, that vertical distance falls to about 1.43 eV."], "on_the_method": {"known_error": "We have no test on magnets or on bands as narrow as its electrons' and holes', whose masses depend strongly on the functional and the U, and whose real carriers often hop as small polarons."}}, "run_times": {"this_property": ["r²SCAN+U single point with band energies, 5 runs (28 atoms, 144 k-points, spin-polarised): from 37 s (bands at 91 k-points) to 78 s (bands at 320 k-points) on 16 vCPUs (AMD EPYC), summing to 4.5 min.", "BoltzTraP2, band interpolation and Boltzmann transport (28 atoms, 8 bands, 311 irreducible k-points): 8 s on 4 vCPUs (AMD EPYC).", "Together these used 73 vCPU-minutes."]}}